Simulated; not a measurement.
{"formula": "BiSc6Te5", "space_group": "C2/m", "property": "plasma frequency and Fermi velocity", "method": {"name": "r²SCAN+rVV10", "program": "The DFT code and BoltzTraP2 26.3.1", "known_error": "In our tests on 28 metals, its plasma frequencies missed the measured ones by 13% in the median and were mostly too high, most of all in the magnets Fe and FeSn, at 1.7 and 2.6 times the measured."}, "notes": ["BoltzTraP2 interpolated the bands from 12008 irreducible k-points. The sums over the Fermi surface are at 300 K, without spin–orbit coupling. The plasma frequency is Drude's, unscreened. All electrons are taken to have one mean free path λ, which isn't calculated. Correlations that make electrons heavier are left out."], "values": {"plasma_frequency_eV": 4.01, "rms_fermi_velocity_1e5_m_per_s": 4.87, "resistivity_times_mean_free_path_1e-16_ohm_m2": 15.8, "lowest_plasma_frequency_eV": 3.66, "highest_plasma_frequency_eV": 4.22, "resistivity_times_mean_free_path_along_best_axis_1e-16_ohm_m2": 14.6, "resistivity_times_mean_free_path_along_worst_axis_1e-16_ohm_m2": 18.0}, "structure": {"cell": {"a": 7.199, "b": 12.472, "c": 7.206, "beta": 109.47}, "sites": [["Bi", "2a", 0, 0, 0], ["Sc", "4i", 0.2494, 0, 0.7465], ["Sc", "8j", 0.2486, 0.3336, 0.7471], ["Te", "2d", 0, 0.5, 0.5], ["Te", "4g", 0, 0.3331, 0], ["Te", "4h", 0, 0.1667, 0.5]], "relaxed_in": "r²SCAN+rVV10", "starting_structure": "a calculated one from the Alexandria database"}, "ground_state": {"method": "r²SCAN+rVV10", "program": "dft", "energy_above_hull_meV_per_atom": 63, "magnetic_order": "none"}, "notes_on_the_results": {"notes": ["The plasma frequency is 4.22 eV along b, 4.12 at 10° from the normal to the bc plane and 3.66 at 10° from c, with a root mean square of 4.01. On their own k-mesh, these sums have 0.66 states per eV and atom at the Fermi level.", "The resistivity times λ is 14.6 × 10⁻¹⁶ Ω m² along b, 15.0 at 12° from the normal to the bc plane and 18.0 at 12° from c, with a harmonic mean of 15.8."]}, "run_times": {"this_property": ["r²SCAN+rVV10 single point with band energies, 20 runs (12 atoms, 180 k-points): from 22 s (bands at 88 k-points) to 1.8 min (bands at 1,352 k-points) on 16 vCPUs (AMD EPYC), summing to 21 min.", "BoltzTraP2, band interpolation and Boltzmann transport, 4 runs (12 atoms): from 3 s (9 bands, 88 irreducible k-points) to 13 s (9 bands, 1,550 irreducible k-points) on 4 vCPUs (AMD EPYC), summing to 24 s.", "BoltzTraP2, band interpolation and Boltzmann transport, 2 runs (12 atoms, 9 bands): 34 s (4,057 irreducible k-points) and 7.9 min (12,008 irreducible k-points) on 32 vCPUs (AMD EPYC).", "Together these used 10 vCPU-hours."]}}